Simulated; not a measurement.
{"formula": "CsSrAcBr6", "space_group": "P-31c", "property": "orbital make-up of the electronic states", "method": {"name": "r²SCAN+rVV10, with Löwdin's projections of the states", "program": "our DFT code", "known_error": "In our tests on 61 crystals, our DFT code and VASP agreed within 0.05 eV on a centre and 1 point on a share nine times in ten, but another choice of orbitals often changes a share by 10 to 60% of itself, and typically moves a centre by 0.1 eV, or by 0.3 for an early metal's d and 0.7 for a metal's p."}, "notes": ["Our DFT code projects the states on free atoms' orbitals, made orthogonal by Löwdin's method, and our own script averages over energy, so counts and shares are approximate.", "A shell's centre is the mean energy of the middle 80% of its filled states, over all its element's atoms, and its marks are the means around their 10% and 90% points. Its count includes its share of the bonds, so a formally empty shell has one too.", "Energies are from the valence-band top, and states are counted down to −12 eV, or −17 for Cs 5p, Ac 6d and Br 4p. A shell may have gaps between its marks, so its centre is a mean and needn't be a level. Weight in a distant band can pull a mark far out, and the centre too.", "The shares of the highest filled and the lowest empty state are means over any states that are degenerate with them. Those within 0.3 eV can differ, since a flatter band nearby can outweigh that state.", "The empty d shell of Sr is projected on for the shares, and not for the counts.", "The empty d shell of Cs isn't projected on, so the other atoms' shares take in part of that weight.", "The d shells of Sr and Ac are wide enough to take in part of the neighbours' states, so their weight in the filled states can be too high.", "The f shell of Ac is empty in the free atom, so its count is mixed in from other states, and its weight in the filled states depends much on the projection.", "These states are calculated without spin–orbit coupling, which would split Br 4p and Cs 5p.", "The remaining notes are on the crystal's structure and ground state.", "The gap of a halide in r²SCAN+rVV10 is typically 25 to 35% too narrow, by our tests.", "With spin–orbit coupling a gap in r²SCAN+rVV10 is usually too narrow, so it needn't be nearer the real one than the gap without."], "caution": "Some of these results are doubtful; see the notes after them.", "values": {"filled_shells": {"Cs 5p": {"electrons_per_atom": 6.0, "centre_eV": -6.04, "lower_mark_eV": -6.1, "upper_mark_eV": -6.0}, "Ac 6d": {"electrons_per_atom": 1.6, "centre_eV": null, "lower_mark_eV": null, "upper_mark_eV": -0.6}, "Ac 5f": {"electrons_per_atom": 0.4, "centre_eV": -0.48, "lower_mark_eV": -1.2, "upper_mark_eV": -0.1}, "Br 4p": {"electrons_per_atom": 5.6, "centre_eV": -0.69, "lower_mark_eV": -1.4, "upper_mark_eV": -0.1}}, "shares_within_0.3_eV_of_the_valence_band_top_percent": {"Br 4p": 95, "Ac 5f": 2, "Sr 4d": 1, "Ac 6d": 1, "the rest": 2}, "shares_within_0.3_eV_of_the_conduction_band_bottom_percent": {"Ac 6d": 4, "Br 4p": 2, "Ac 5f": 2, "the rest": 92}, "shares_of_the_highest_filled_state_percent": {"Br 4p": 97, "Ac 5f": 2, "the rest": 1}, "shares_of_the_lowest_empty_state_percent": {"Ac 5f": 1, "Ac 6d": 1, "the rest": 97}}, "structure": {"cell": {"a": 8.01, "c": 14.344}, "sites": [["Cs", "2b", 0, 0, 0], ["Sr", "2c", "1/3", "2/3", 0.25], ["Ac", "2d", "2/3", "1/3", 0.25], ["Br", "12i", 0.0001, 0.3814, 0.6296]], "relaxed_in": "r²SCAN+rVV10", "starting_structure": "a calculated one from the Alexandria database"}, "ground_state": {"method": "r²SCAN+rVV10", "program": "our DFT code", "energy_above_hull_meV_per_atom": 102, "magnetic_order": "none"}, "notes_on_the_results": {"notes": ["Part of Ac 6d lies far down, among the s bands, which pull its lower mark down to −12.9 eV, and can pull its centre too, which comes out at −2.86 eV, so neither is given as a value.", "The highest energy at which Cs 5p holds most of the states is −6.01 eV, and the next band begins 4.30 eV above that.", "The rest of the states lies in shells that aren't named, such as most elements' outer s, or in no orbital, as between the atoms. At the conduction-band bottom it is so large that the named shells are a poor description. Most metals' empty p shells aren't projected on, so their neighbours' counts and shares take in part of that weight."]}, "run_times": {"this_property": ["Our DFT code, r²SCAN+rVV10 single point with density of states, 2 runs (18 atoms, 48 k-points, 256-point k-mesh for the density of states): 52 to 68 s each on 16 vCPUs (Intel Xeon).", "Of these, the runs added for the analysis of the shells (methods run: r²SCAN+rVV10) used 14 vCPU-minutes.", "Of these, the runs added for the analysis of the band edges (methods run: r²SCAN+rVV10) used 18 vCPU-minutes.", "A calculation may also rest on runs that weren't added for it."]}}